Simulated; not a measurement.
{"series": "The ions of Hf(O)Hₙ, in the gas", "what_changes": "the number of H ligands, n", "about": "These values are gathered from the members' own records, and the series may have further members that aren't given here. A pair of members is compared in the methods that have both. The methods disagree on it if two put it in opposite orders, each by more than any stated margin, and it's otherwise too close to tell if one is within that margin. Signs are counted likewise. A percentage is null where the mean size is within the margin. Agreement between methods doesn't show that they're right.", "quantities": [{"quantity": "the vertical ionisation energy, in eV", "methods_and_checks": ["Single points in PySCF, in a triple-zeta basis with diffuse functions (quadruple zeta for CCSD(T)), on ωB97X-D3(BJ) structures, with a shared spin–orbit shift and, unless the value is vertical, zero-point energy. A member may never have been made. The check that follows covers only the members that are marked as within it. On 24 measured vertical ionisation energies of transition metals' compounds (d⁰ and d¹⁰ halides and oxides, metallocenes and two carbonyls), ωB97M-V is off by a mean of 0.22 eV (2.3%), which passes the limit of 5% that was set beforehand, as do its trends."], "members": [{"member": "HfO", "ωB97M-V": 8.03, "PBE0-D3(BJ)": 7.78, "r²SCAN-D4": 7.63, "B2GP-PLYP-D3(BJ)": 7.77, "CCSD(T)": 7.86}, {"member": "Hf(O)H", "ωB97M-V": 7.45, "PBE0-D3(BJ)": 7.55, "r²SCAN-D4": 7.61, "B2GP-PLYP-D3(BJ)": 7.4, "CCSD(T)": 7.35}, {"member": "Hf(O)H2", "ωB97M-V": 10.51, "PBE0-D3(BJ)": 10.19, "r²SCAN-D4": 10.04, "B2GP-PLYP-D3(BJ)": 10.23, "CCSD(T)": 10.35}], "agreement": {"margin": 0.05, "all methods": {"on_each_member's_sign": {"agree": 3, "disagree": 0}, "on_each_pair's_order": {"agree": 2, "disagree": 0, "too_close_to_tell": 1}}, "PBE0-D3(BJ) against ωB97M-V": {"on_each_member's_sign": {"agree": 3, "disagree": 0}, "on_each_pair's_order": {"agree": 3, "disagree": 0}, "mean_difference": -0.157, "mean_absolute_difference_as_percent_of_the_mean_size": 2.6, "mean_absolute_difference_in_changes_between_members_as_percent_of_their_mean_size": 13.7}, "r²SCAN-D4 against ωB97M-V": {"on_each_member's_sign": {"agree": 3, "disagree": 0}, "on_each_pair's_order": {"agree": 2, "disagree": 0, "too_close_to_tell": 1}, "mean_difference": -0.237, "mean_absolute_difference_as_percent_of_the_mean_size": 4.0, "mean_absolute_difference_in_changes_between_members_as_percent_of_their_mean_size": 20.6}, "B2GP-PLYP-D3(BJ) against ωB97M-V": {"on_each_member's_sign": {"agree": 3, "disagree": 0}, "on_each_pair's_order": {"agree": 3, "disagree": 0}, "mean_difference": -0.197, "mean_absolute_difference_as_percent_of_the_mean_size": 2.3, "mean_absolute_difference_in_changes_between_members_as_percent_of_their_mean_size": 7.5}, "CCSD(T) against ωB97M-V": {"on_each_member's_sign": {"agree": 3, "disagree": 0}, "on_each_pair's_order": {"agree": 3, "disagree": 0}, "mean_difference": -0.143, "mean_absolute_difference_as_percent_of_the_mean_size": 1.7, "mean_absolute_difference_in_changes_between_members_as_percent_of_their_mean_size": 2.3}}}, {"quantity": "the adiabatic ionisation energy, in eV", "methods_and_checks": ["Single points in PySCF, in a triple-zeta basis with diffuse functions (quadruple zeta for CCSD(T)), on ωB97X-D3(BJ) structures, with a shared spin–orbit shift and, unless the value is vertical, zero-point energy. A member may never have been made. Each ion has the lowest form that any start reached. Other isomers weren't searched for, and may lie lower. The check that follows covers only the members that are marked as within it. On 23 measured adiabatic ionisation energies of transition metals' compounds (small oxides, carbonyls, Cp compounds and three monofluorides), ωB97M-V is off by a mean of 0.22 eV (2.9%), which passes the limit of 5% that was set beforehand, as do its trends."], "members": [{"member": "HfO", "note": "It's within the check.", "ωB97M-V": 7.98, "PBE0-D3(BJ)": 7.73, "r²SCAN-D4": 7.59, "B2GP-PLYP-D3(BJ)": 7.77, "CCSD(T)": 7.86}, {"member": "Hf(O)H", "note": "Hf(O)H⁺ has 1 new O–H contact at a bonding distance (0.96 Å). So this value isn't comparable with an intact ion's."}, {"member": "Hf(O)H2", "note": "Hf(O)H2⁺ has 1 new O–H contact at a bonding distance (0.96 Å). So this value isn't comparable with an intact ion's.", "ωB97M-V": 7.33, "PBE0-D3(BJ)": 7.29, "B2GP-PLYP-D3(BJ)": 7.45, "CCSD(T)": 7.46}]}, {"quantity": "the adiabatic electron affinity, in eV", "methods_and_checks": ["Single points in PySCF, in a triple-zeta basis with diffuse functions (quadruple zeta for CCSD(T)), on ωB97X-D3(BJ) structures, with a shared spin–orbit shift and, unless the value is vertical, zero-point energy. A member may never have been made. Each ion has the lowest form that any start reached. Other isomers weren't searched for, and may lie lower. The check that follows covers only the members that are marked as within it. On 36 measured adiabatic electron affinities of transition metals' compounds (mostly oxides and carbonyls, with only two halides), ωB97M-V is off by a mean of 0.20 eV (9.8%), which passes the limit of 12% that was set beforehand, as do its trends."], "members": [{"member": "HfO", "note": "It's within the check. The spin–orbit shift, which is only rough for a transition metal's ions, is 0.19 eV for this value.", "ωB97M-V": 0.52, "PBE0-D3(BJ)": 0.7, "r²SCAN-D4": 0.99, "B2GP-PLYP-D3(BJ)": 0.46, "CCSD(T)": 0.58}, {"member": "Hf(O)H", "note": "It's within the check.", "ωB97M-V": 1.49, "PBE0-D3(BJ)": 1.33, "r²SCAN-D4": 1.23, "B2GP-PLYP-D3(BJ)": 1.42, "CCSD(T)": 1.69}, {"member": "Hf(O)H2", "note": "It's within the check.", "ωB97M-V": 1.35, "PBE0-D3(BJ)": 1.46, "r²SCAN-D4": 1.51, "B2GP-PLYP-D3(BJ)": 1.41, "CCSD(T)": 1.49}], "agreement": {"margin": 0.05, "all methods": {"on_each_member's_sign": {"agree": 3, "disagree": 0}, "on_each_pair's_order": {"agree": 2, "disagree": 1}}, "PBE0-D3(BJ) against ωB97M-V": {"on_each_member's_sign": {"agree": 3, "disagree": 0}, "on_each_pair's_order": {"agree": 2, "disagree": 1}, "mean_difference": 0.0433, "mean_absolute_difference_as_percent_of_the_mean_size": 13.4, "mean_absolute_difference_in_changes_between_members_as_percent_of_their_mean_size": 35.1}, "r²SCAN-D4 against ωB97M-V": {"on_each_member's_sign": {"agree": 3, "disagree": 0}, "on_each_pair's_order": {"agree": 2, "disagree": 1}, "mean_difference": 0.123, "mean_absolute_difference_as_percent_of_the_mean_size": 26.5, "mean_absolute_difference_in_changes_between_members_as_percent_of_their_mean_size": 75.3}, "B2GP-PLYP-D3(BJ) against ωB97M-V": {"on_each_member's_sign": {"agree": 3, "disagree": 0}, "on_each_pair's_order": {"agree": 2, "disagree": 0, "too_close_to_tell": 1}, "mean_difference": -0.0233, "mean_absolute_difference_as_percent_of_the_mean_size": 5.7, "mean_absolute_difference_in_changes_between_members_as_percent_of_their_mean_size": 13.4}, "CCSD(T) against ωB97M-V": {"on_each_member's_sign": {"agree": 3, "disagree": 0}, "on_each_pair's_order": {"agree": 3, "disagree": 0}, "mean_difference": 0.133, "mean_absolute_difference_as_percent_of_the_mean_size": 11.9, "mean_absolute_difference_in_changes_between_members_as_percent_of_their_mean_size": 14.4}}}, {"quantity": "the peak of the total cross section for ionisation by electrons, in Å²", "methods_and_checks": ["The binary-encounter-Bethe (BEB) model, on PySCF's Hartree–Fock orbitals with its threshold moved to DFT's ionisation energy, or on G₀W₀'s levels from ωB97X-D3(BJ). Both have core potentials beyond Ne. On 1 measured peak cross section of a transition metal's compound, BEB on Hartree–Fock's levels is off by 0.30 Å² (2.0%), but that is too few to judge."], "members": [{"member": "HfO", "BEB on Hartree–Fock's levels": 6.5, "BEB on G₀W₀'s levels": 7.23}, {"member": "Hf(O)H", "BEB on Hartree–Fock's levels": 6.76, "BEB on G₀W₀'s levels": 7.56}, {"member": "Hf(O)H2", "BEB on Hartree–Fock's levels": 6.89, "BEB on G₀W₀'s levels": 7.63}], "agreement": {"BEB on G₀W₀'s levels against BEB on Hartree–Fock's levels": {"on_each_member's_sign": {"agree": 3, "disagree": 0}, "on_each_pair's_order": {"agree": 3, "disagree": 0}, "mean_difference": 0.757, "mean_absolute_difference_as_percent_of_the_mean_size": 11.3, "mean_absolute_difference_in_changes_between_members_as_percent_of_their_mean_size": 17.9}}}, {"quantity": "the mean static electronic polarisability, in Å³", "methods_and_checks": ["ωB97M-V without its VV10 term, in PySCF, with all electrons in x2c-TZVPPall and diffuse functions. The polarisability is the electronic part alone, from the dipole in small static fields. The check that follows covers only the members that are marked as within it. On 16 measured polarisabilities (of hydrides, halides, three metallocenes and OsO4), ωB97M-V is off by a mean of 0.31 Å³ (3.6%), which passes the limit of 6% that was set beforehand, as do its trends."], "members": [{"member": "HfO", "ωB97M-V": 12.0}, {"member": "Hf(O)H", "ωB97M-V": 11.3}, {"member": "Hf(O)H2", "ωB97M-V": 6.93}]}]}